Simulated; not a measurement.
{"formula": "LaScMg6", "space_group": "P4/mmm", "property": "Bader charges", "method": {"name": "r²SCAN, with Bader's analysis of the density", "program": "our DFT code", "known_error": "In our tests on over 100 crystals, our DFT code's and VASP's mean charges of an element differed by 0.01 e in the median, and by about 0.3 e at most, in perchlorates, where our DFT code's match a calculation with all the electrons."}, "notes": ["Sites are numbered by element in the order of the structure's list, and are given only where an element's atoms differ by 0.05 e or more.", "A Bader charge is not an oxidation state: in a salt it's usually smaller, and in an alloy it also counts how the atoms share the space.", "Our own script averages the atoms' charges, and gives any maximum of the density on a bond between two like atoms of a non-metal or metalloid to those atoms.", "Electrons between the atoms, as in an electride, count as an atom's unless the density has a maximum there."], "caution": "The crystal's structure or ground state is in some doubt; see the notes after the results.", "values": {"mean_charges_e": {"La": 0.68, "Sc": 0.61, "Mg": -0.21}, "charges_of_unlike_sites_e": {"Mg1": -0.07, "Mg2": -0.3, "Mg3": -0.23}, "mean_basin_volumes_Å3": {"La": 30.9, "Sc": 21.7, "Mg": 25.3}}, "structure": {"cell": {"a": 4.931, "c": 8.395}, "sites": [["La", "1a", 0, 0, 0], ["Sc", "1b", 0, 0, 0.5], ["Mg", "1c", 0.5, 0.5, 0], ["Mg", "1d", 0.5, 0.5, 0.5], ["Mg", "4i", 0, 0.5, 0.2701]], "relaxed_in": "r²SCAN", "starting_structure": "a calculated one from the Alexandria database"}, "ground_state": {"method": "r²SCAN", "program": "our DFT code", "energy_above_hull_meV_per_atom": 75, "magnetic_order": "none"}, "notes_on_the_results": {"notes": ["The remaining notes are on the crystal's structure and ground state.", "Another structure of this formula, one from OQMD in space group P4/mmm too but with its atoms arranged differently, lies 51 meV per atom below the crystal."]}, "run_times": {"this_property": ["Our DFT code, r²SCAN single point with Bader charges (8 atoms, 392 k-points): 30 s on 4 vCPUs (Intel Xeon)."]}}